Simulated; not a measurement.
{"formula": "BaCoF4", "space_group": "Cmc2_1", "property": "a calculation that gave no result", "of": "the electronic and static permittivities, Born charges and optical vibrations at Γ", "method": {"name": "the dielectric response, starting from the crystal as relaxed in BLYP", "program": "our DFT code", "in_general": "Perturbation theory gives the electronic permittivity and, except in most magnets, the Born charges. Where it can't take the ground state's functional, another stands in. Harmonic vibrations give the ions' part. Against measurements, r²SCAN's electronic permittivity was typically 5% off (HSE06's 2%), at worst 31% high or 66% low, and the top frequency 3%. Across 120 crystals, r²SCAN's static permittivity was typically 4% off below 20, and 21% above. Our DFT code gives the electrons' response and force constants. A repeat uses VASP. Our own scripts take slopes where runs give only forces or Berry phases, impose symmetry and sum rules, find the modes, and apply Gonze and Lee's formulas."}, "notes": ["Its times may leave out other runs that it had begun."], "structure": {"cell": {"a": 4.255, "b": 15.116, "c": 6.009}, "sites": [["Ba", "4a", 0, 0.1497, 0], ["Co", "4a", 0, 0.4148, 0.0464], ["F", "4a", 0, 0.0791, 0.5606], ["F", "4a", 0, 0.3012, 0.2364], ["F", "4a", 0, 0.339, 0.7681], ["F", "4a", 0, 0.4696, 0.3706]], "relaxed_in": "BLYP", "starting_structure": "a measured one from the Crystallography Open Database"}, "notes_on_the_results": {"notes": ["The electrons settled in another state."]}, "run_times": {"this_calculation": ["Our DFT code, BLYP DFPT Γ-point phonons, permittivity and Born charges with their ground state (24 atoms, 96 k-points, 384-point k-mesh for the field's response in a reduced basis, spin-polarised): 41 min on 32 vCPUs (AMD EPYC)."]}}